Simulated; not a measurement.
{"formula": "TiRh", "space_group": "P4/mmm", "property": "relaxed structure and ground state", "method": {"name": "revPBE", "program": "dft", "in_general": "The crystal is relaxed with density functional theory in a plane-wave PAW code, using revPBE, a GGA functional, with spin. DFT starts from a learned potential's guess (PET-MAD or PET-OMat) where that lies near the starting structure, and from the starting structure too where the guess goes far. A few collinear magnetic orders are tried wherever a moment survives, and the relaxation keeps the starting symmetry unless such an order lowers it. All this is at 0 K, for perfectly ordered crystals, without zero-point energy, spin–orbit coupling, a Hubbard U or long-range dispersion forces."}, "values": {"volume_Å3_per_atom": 15.22, "density_g_per_cm3": 8.23, "formation_energy_eV_per_atom": -0.733, "band_gap_eV": 0.0, "magnetic_order": "none"}, "structure": {"cell": {"a": 2.983, "c": 3.421}, "sites": [["Ti", "1a", 0, 0, 0], ["Rh", "1d", 0.5, 0.5, 0.5]], "relaxed_in": "revPBE", "starting_structure": "a calculated one from the Materials Project", "before_relaxation": {"space_group": "P4/mmm", "cell": {"a": 2.941, "c": 3.411}, "sites": [["Ti", "1a", 0, 0, 0], ["Rh", "1d", 0.5, 0.5, 0.5]]}}, "notes_on_the_results": {"notes": ["Relaxed TiRh: space group P4/mmm, 2 atoms in the primitive cell, 15.22 Å³ per atom, 8.23 g/cm³", "Neighbours: Ti has 8 Rh at 2.72 Å and 6 Ti (4 at 2.98 and 2 at 3.42 Å). Rh has 8 Ti at 2.72 Å and 4 Rh at 2.98 Å.", "Formation energy: −0.733 eV per atom, from hcp Ti (space group P6_3/mmc) and fcc Rh (space group Fm-3m).", "Magnetism: no moments. No lower state came from starting with parallel or opposed spins.", "Band gap (revPBE): none, so it is a metal. The density of states at the Fermi level, averaged over about 0.1 eV, is 1.38 per eV per atom."]}, "run_times": {"this_calculation": ["revPBE single point, 14 runs: from 3 s (2 atoms, 1,728 k-points, light settings) to 7 s (4 atoms, 864 k-points, spin-polarised, light settings) on 4 vCPUs, summing to 75 s.", "revPBE relaxation, 2 runs (2 atoms, 6 steps): 8 s (2,880 k-points) and 11 s (6,656 k-points) on 4 vCPUs.", "revPBE single point with band energies (2 atoms, 1,372 k-points, bands at 559 k-points): 5 s on 4 vCPUs (Intel Xeon).", "Together these used 6.6 vCPU-minutes."]}}